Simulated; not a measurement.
{"formula": "La4PtAu3", "space_group": "Pmm2", "property": "surface energy and work function", "of": {"face": "(0 1 1)", "terminations": ["Au, with Au at 0.77 Å and La at 0.98 Å beneath it as cut", "La, with La at 0.96 Å and Pt at 1.16 Å beneath it as cut"]}, "method": {"name": "r²SCAN on a slab", "program": "dft", "known_error": "In our r²SCAN tests, work functions were 0.2 eV too low on average and up to 0.7 (37 faces of 16 crystals), and five elements' mean surface energies within 21% of measurement; compounds' are untested."}, "notes": ["The surface stress is rough: in our test on one face of a metal, it went from 0.8 to 1.9 N/m with the mesh and the thickness.", "The cut breaks 18.2 La–Au (3.13 to 3.32 Å), 8.1 La–La (3.81 to 4.00 Å), 4.0 La–Pt (3.14 Å), 2.0 Au–Au (3.11 Å) and 2.0 Pt–Au (3.14 Å) bonds per nm², for the two new faces together.", "The slab's two sides differ, so its energy and stress are their means, and any pair of numbers is in the order of the terminations.", "The slab is bare and stoichiometric. A learned potential (PET-OMat) chose its cut and starting positions, from which r²SCAN relaxed it, with its middle held. A reconstruction may have been missed, and no other thickness was tried.", "The values leave out spin–orbit coupling."], "values": {"mean_surface_energy_J_per_m2": 1.12, "work_function_eV": [3.74, 2.73], "mean_tensile_surface_stress_averaged_over_directions_N_per_m": 0.4, "outer_atoms_move_out_from_slab_middle_A": [{"Au": -0.08}, {"La": -0.13}]}, "structure": {"cell": {"a": 3.991, "b": 4.754, "c": 11.424}, "sites": [["La", "1a", 0, 0, 0], ["La", "1b", 0, 0.5, 0.2807], ["La", "1c", 0.5, 0, 0.5189], ["La", "1d", 0.5, 0.5, 0.7796], ["Pt", "1a", 0, 0, 0.7361], ["Au", "1b", 0, 0.5, 0.5571], ["Au", "1c", 0.5, 0, 0.2324], ["Au", "1d", 0.5, 0.5, 0.0572]], "relaxed_in": "r²SCAN", "starting_structure": "a calculated one from the Alexandria database", "slab": {"atoms": 24, "thickness_A": 13.2, "surface_cell": {"a": 3.99, "b": 12.37, "gamma": 90.0}}}, "ground_state": {"method": "r²SCAN", "program": "dft", "energy_above_hull_meV_per_atom": 4, "magnetic_order": "none"}, "notes_on_the_results": {"notes": ["Another cut of this face gives 1.11 J/m², as the mean of its two sides."]}, "run_times": {"this_property": ["The learned potential PET-OMat, first guess at the structure, which DFT may not use (8 atoms): 8 s on 4 vCPUs (Intel Xeon).", "The learned potential PET-OMat, screening and relaxations of candidate slabs, 3 runs (at most 112 atoms): from 33 s (1 face) to 3.4 min (13 faces) on 16 vCPUs (AMD EPYC), summing to 4.9 min.", "r²SCAN relaxation in a fixed cell, 5 runs (cell with vacuum): from 12 s (8 atoms, 80 k-points, 4 steps) to 6.2 min (48 atoms, 20 k-points, 5 steps) on 16 vCPUs, summing to 8.7 min.", "r²SCAN single point, 2 runs (8 atoms, 168 k-points, cell with vacuum): 54 to 89 s each on 4 vCPUs (Intel Xeon).", "r²SCAN single point, 7 runs: from 21 s (8 atoms, 980 k-points) to 3.0 min (48 atoms, 42 k-points, cell with vacuum) on 16 vCPUs, summing to 8.2 min.", "Together these used 6.0 vCPU-hours.", "These runs were for 5 cuts of its faces together."]}}